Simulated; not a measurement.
{"formula": "Nb4Au2CN", "space_group": "P-3m1", "property": "electric field gradients and quadrupole couplings", "method": {"name": "r²SCAN", "program": "dft", "known_error": "These runs use's own PAW data, which differ from the ground state's."}, "notes": ["The gradients are for atoms at rest. Vzz is the tensor's principal value of largest size. A coupling is the size of eQVzz/h, for the isotope's tabulated quadrupole moment Q (Stone, IAEA, INDC(NDS)-0833, 2021). A site's number counts its element's sites in the structure's order.", "Spin–orbit coupling is left out, which can move the gradients at and beside Au. In our tests it moved some heavy elements' by next to nothing, and Bi's in Bi₂Se₃ by over half.", "At Nb1, Nb2, C and N, a coarser mesh of k-points may change the gradient by up to a quarter, or by 0.04 × 10²¹ V/m² where it is small."], "structure": {"cell": {"a": 3.175, "c": 13.621}, "sites": [["Nb", "2d", "1/3", "2/3", 0.0867], ["Nb", "2d", "1/3", "2/3", 0.4171], ["Au", "2d", "1/3", "2/3", 0.7471], ["C", "1a", 0, 0, 0], ["N", "1b", 0, 0, 0.5]], "relaxed_in": "r²SCAN", "starting_structure": "a calculated one from the Open Quantum Materials Database"}, "values": {"sites": {"Nb1": {"Vzz_1e21_V_per_m2": 2.98, "asymmetry": 0.0, "isotope": "93Nb", "quadrupole_coupling_size_MHz": 23.1, "highest_NQR_line_MHz": 3.85}, "Nb2": {"Vzz_1e21_V_per_m2": 1.14, "asymmetry": 0.0, "isotope": "93Nb", "quadrupole_coupling_size_MHz": 8.84, "highest_NQR_line_MHz": 1.47}, "Au": {"Vzz_1e21_V_per_m2": -36.4, "asymmetry": 0.0, "Vzz_axis": "along c", "isotope": "197Au", "quadrupole_coupling_size_MHz": 482, "highest_NQR_line_MHz": 241}, "C": {"Vzz_1e21_V_per_m2": -0.07, "asymmetry": 0.0}, "N": {"Vzz_1e21_V_per_m2": -0.13, "asymmetry": 0.0, "isotope": "14N", "quadrupole_coupling_size_MHz": 0.065, "highest_NQR_line_MHz": 0.048}}}, "ground_state": {"method": "r²SCAN", "program": "dft", "energy_above_hull_meV_per_atom": 62, "magnetic_order": "none"}, "notes_on_the_results": {"notes": ["By Löwdin's projections in the DFT code, Au's d orbitals hold 9.56 electrons, and dxy + dx²−y² − (dxz + dyz)/2 − dz² is +0.09, with z along the axis of Vzz. These counts move charge from anions to cations, so they compare only between sites with like neighbours, and to about 0.03 electron. A positive imbalance makes Vzz more positive, but uneven p orbitals, which aren't counted, often outweigh it.", "The gradient at Au is less sure than the known error says. Those of linear gold(I) were 11 to 38% too small, and those of square-planar gold(III) up to 1.9 mm/s off, most of all where the measured one is near zero."]}, "run_times": {"this_property": ["r²SCAN single point with electric field gradients (8 atoms, 3,528 k-points): 77 s on 4 vCPUs (Intel Xeon).", "r²SCAN single point with electric field gradients on a coarser k-mesh as a check (8 atoms, 2,000 k-points): 23 s on 4 vCPUs (Intel Xeon).", "r²SCAN single point (8 atoms, 972 k-points): 21 s on 4 vCPUs (AMD EPYC).", "Together these used 8.1 vCPU-minutes."]}}